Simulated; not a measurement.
{"formula": "Ag2Zn2Al3", "space_group": "C2/m", "property": "optical response and colour of a metal", "method": {"name": "r²SCAN", "program": "dft", "known_error": "In our tests on 21 metals, its reflectance near 633 nm missed the measured one by 4 percentage points in the median, but by 19 to 28 in copper, TiN and AuAl₂, and in an earlier test by 38 in VN."}, "notes": ["The spectrum is that of independent particles, without local fields or spin–orbit coupling. The free electrons' damping isn't calculated, but taken as 0.1 eV. The transitions between bands are smeared by 0.1 eV, and their lifetimes, which would smooth peaks and dips, are left out.", "A reflectance is a flat surface's at normal incidence, and the colour is that of its mirror reflection in daylight. They and ε are means over polarisations. The film is free-standing and has that mean ε, and the sunlight is AM1.5G. The sphere is far smaller than the wavelength, and a value for a range is a mean over photon energy. The dip is the lowest clear local minimum from 390 to 750 nm, and its place is only rough.", "r²SCAN puts the filled d bands of Ag too high, so any transitions from them begin too low, in a true metal by some tenths of an eV.", "The lowest plasmon is taken as the first energy at which ε₁ rises through zero with an ε₂ under 2, or under 5 if that zero is sharp. The strongest peak of energy loss can lie far higher. Over 8 eV ε₁ often grazes zero, so the plasmon can be many eV wide, and another zero could have counted. Its energy hasn't been tested against measurement."], "structure": {"cell": {"a": 13.517, "b": 2.961, "c": 6.386, "beta": 116.83}, "sites": [["Ag", "4i", 0.1457, 0, 0.4724], ["Zn", "4i", 0.4403, 0, 0.2693], ["Al", "2a", 0, 0, 0], ["Al", "4i", 0.2175, 0, 0.1353]], "relaxed_in": "r²SCAN", "starting_structure": "a calculated one from the Alexandria database"}, "values": {"unscreened_plasma_energy_of_free_electrons_eV": 6.75, "least_unscreened_plasma_energy_over_polarisations_eV": 5.3, "polarisation_of_plasmon_and_onset": "in the direction in which the crystal conducts best", "lowest_plasmon_eV": 13.03, "interband_onset_eV": null, "reflectance_percent": {"450 nm": 78, "550 nm": 77, "633 nm": 74, "650 nm": 74}, "permittivity_at_633_nm": {"ε1": -21, "ε2": 36}, "dip_in_reflectance": {"wavelength_nm": 700, "reflectance_percent": 73}, "interband_ε2": {"0.5 eV": 97, "0.75 eV": 65, "1 eV": 62, "1.25 eV": 48, "1.5 eV": 43, "2 eV": 34, "3 eV": 13, "5 eV": 2.7}, "plasmonic_quality_−ε1/ε2_at_633_nm": 0.58, "colour_CIELAB": {"L*": 90, "a*": -1, "b*": -1, "C*": 2}, "sunlight_absorbed_by_an_opaque_piece_percent": 23, "daylight_through_a_10_nm_film_percent": 11, "width_of_hyperbolic_range_eV": 0.0, "absorption_of_a_small_sphere_in_water_um2_per_um3": {"400 to 700 nm": 7.1, "700 to 1350 nm": 2.5}, "mean_interband_ε2_from_800_to_2500_nm": 59}, "ground_state": {"method": "r²SCAN", "program": "dft", "energy_above_hull_meV_per_atom": 64, "magnetic_order": "none"}, "notes_on_the_results": {"notes": ["The free electrons' plasma energy is 6.75 eV (7.4 at 55° from a, 7.4 along b and 5.3 at 28° from c). The plasmon is given for light polarised in the direction in which the crystal conducts best. With the transitions between bands, the lowest plasmon lies at 13.03 eV, where that polarisation's ε₁ rises through zero and ε₂, with the free electrons' part, is 0.83.", "For light polarised in the direction in which the crystal conducts best, the ε₂ of the transitions between bands is already over 1 at 0.3 eV, the lowest energy that is looked at, so no onset is given. A clear window, in which it stays under 1 just above the plasmon, is looked for only where the plasmon lies under 5 eV.", "At 633 nm, by axis, ε is −31 + 31i along b, −27 + 34i perpendicular to the bc plane and −3.1 + 41i along c. Depending on the polarisation, the reflectance runs from 67 to 80%, a contrast of 12 points by the unrounded values.", "The absorption of a small sphere of it in water has no strong, clear peak between 0.5 and 5 eV, but rises to 138 μm² per μm³ by 5 eV. The sphere's plasmon needs ε₁ near −3.5 and a small ε₂.", "From 1.70 eV to 1.90 eV, ε₁ is negative for one polarisation and positive for another, and that is the widest of several such stretches. But to count as hyperbolic it has to be larger in size than ε₂ in both, and no such range is 0.05 eV wide. Within that stretch it comes nearest at 1.80 eV, where ε is −32 + 34i along b and 3.1 + 37i at 5° from c."]}, "run_times": {"this_property": ["r²SCAN single point with independent-particle optics (7 atoms, 512 k-points, 256-point k-mesh for the optics, 72 bands, k·p interpolation between the k-points): 66 s on 4 vCPUs (AMD EPYC)."]}}